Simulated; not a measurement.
{"formula": "NaLiTeCl6", "space_group": "P-31c", "property": "band gap", "method": {"name": "HSE06, without phonons or spin–orbit coupling, but for the values that name the coupling", "program": "dft", "known_error": "In our tests on 150 semiconductors to which it gave 1 to 4 eV, HSE06 missed the measured gap by 0.3 eV on average, and was up to about 1 eV too narrow in ionic ones."}, "notes": ["HSE06's band edges were sought on its k-mesh, at points where the ground state's bands lie at or near their edges, and where its own levels pointed to a narrower gap. So a place that symmetry doesn't fix is usually taken from those bands, and is only rough.", "The change that spin–orbit coupling makes to the gap is from HSE06 made self-consistent with it.", "In our tests on 16 gaps under 4 eV, HSE06 with the coupling was 0.2 eV narrower than measured on average, and it can be 1 eV narrower in an ionic crystal.", "Coordinates of k are in the reciprocal axes of the conventional cell."], "structure": {"cell": {"a": 6.484, "c": 12.109}, "sites": [["Na", "2b", 0, 0, 0], ["Li", "2c", "1/3", "2/3", 0.25], ["Te", "2d", "2/3", "1/3", 0.25], ["Cl", "12i", -0.0018, 0.354, 0.6303]], "relaxed_in": "r²SCAN+rVV10", "starting_structure": "a calculated one from the Alexandria database"}, "values": {"band_gap_eV": 3.94, "gap_type": "indirect", "valence_top_at": "near k = (0.33, 0, 0)", "conduction_bottom_at": "Γ", "least_direct_gap_eV": 4.0, "least_direct_gap_at": "near k = (0.37, 0, 0)", "band_gap_with_spin_orbit_eV": 3.59, "least_direct_gap_with_spin_orbit_eV": 3.64}, "ground_state": {"method": "r²SCAN+rVV10", "program": "dft", "energy_above_hull_meV_per_atom": 9, "band_gap_eV": 3.4, "band_gap_with_spin_orbit_eV": 3.05, "magnetic_order": "none"}, "run_times": {"this_property": ["HSE06 single point with band energies, 2 runs (18 atoms): 20 s (12 k-points, bands at 2 k-points) and 37 s (18 k-points, bands at 5 k-points) on 16 vCPUs (Intel Xeon).", "HSE06+SOC single point with band energies (18 atoms, 12 k-points, bands at 2 k-points): 1.9 min on 32 vCPUs (Intel Xeon).", "Together these used 74 vCPU-minutes."]}}